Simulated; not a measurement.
{"what": "the B 1s, O 1s and Mo 3d XPS lines at a defect", "defect": "interstitial B", "place": "1.7 Å from the electrode's outer plane at interface 1", "stack": "amorphous SiO₂ between Mo(110) electrodes with 1.8 more O per nm²", "series": ["XPS lines: Interstitials at interface 1, in a stack of amorphous SiO₂ between Mo(110) electrodes with 1.8 more O per nm², by the element"], "model": "The clean cell has 210 atoms and an area of 112 Å², with sides of 10.3 and 10.9 Å. It repeats the electrode and the oxide with no vacuum, so it's a shorted capacitor with two interfaces, whose outer planes of metal are 19.5 Å apart. The electrode is 5 atomic planes of bcc Mo(110). It has r²SCAN's lattice. The oxide has 2 O atoms beyond its formula for each interface. The learned potential PET-MAD melted the oxide and cooled it over 19 ps to its bulk's density, with springs that kept the electrode whole, the silica fully bonded and the layers from mixing. r²SCAN took the lowest of 2 such stacks, tried 14 local disturbances on it (none of the last round lowered it by over 0.06 eV), and relaxed its atoms and period. It is one model, and a real interface has many structures. A barrier comes from a straight line through the oxide's inner potentials, extended towards the metal, though in a glass they can bend. ", "method": "XPS binding energies by ΔSCF in VASP 6.6.1, with plane waves to 420 eV and PAW potentials, in the meta-GGA r²SCAN, the meta-GGA LAK and the GGA PBEsol, each self-consistent. A binding energy is the total energy with one core electron taken from one atom, less the ground state's, with the atoms held. The valence electrons relax about the hole. The hole is spherical and has no spin, and the other core electrons are frozen, so there are no multiplets, spin–orbit splittings, satellites or widths. The structures were relaxed beforehand in our DFT code's r²SCAN. The runs have the one k-point (¼, ¼, 0), 0.2 eV of Gaussian smearing and no spin. The electron goes to the Fermi level, so the cell stays neutral. The hole's periodic images are removed by this study's own model of a Gaussian charge between grounded plates, with the oxide's calculated optical permittivity. The metal's electrons screen the hole, partly on its own atom, whose gain is counted in the bands within about 1 eV of the Fermi level. Holes are made only in the metal and within about 5.5 Å of it, since in so small a cell a further one and its images can pull the oxide's conduction band down to the Fermi level. The defect has the lowest form that a search found near its site, from starts that were built by rule or proposed by learned potentials. It's named as it was built, and its bonds show what it became. Only a few of the added and near atoms have a hole. Most near ones were picked for a bond to an added atom or for the largest change of their potential in our DFT code, so they aren't typical. The Fermi level sets its charge. Its own images are removed by that model too, with the static permittivity and a charge that is fitted to the far atoms' levels. The PAW files are B_GW, Mo_sv, O and Si_GW. Where mixing didn't settle, a run went on by direct minimisation, and any error from FEXCP is that first try's.", "known_errors": "Against measurements, this study's HSE06 values (r²SCAN's at metals) were off on average by 0.32 eV (28.4%) in 55 shifts of atoms at interfaces or defects (with the right sign in 50 of the 51 of 0.3 eV or more), 0.33 eV (12.1%) in 16 shifts between layers (with the right sign in 16 of the 16 of 0.3 eV or more) and 0.42 eV (42% of a typical shift of 1 eV) in 38 lines counted from another element's or from a metal's Fermi level. Our marks are 25% with nine right signs in ten for each of the first two groups, and 0.5 eV for the third. By those, the first misses. Without GeO₂'s values, whose miss led us to change Ge's PAW file, the first group was 0.29 eV (26.6%) off, and the first misses. 49 more measured values have no calculated one. A measured peak's assignment to a bonding is itself often inferred, and some were measured on another shell, as Ga's and Ge's 3d. Of the shifts in the first two groups, O's 12 were 0.50 eV (32.1%) off. As a test of the frozen core, HSE06's shifts between gas molecules were set against all-electron ΔSCF in PySCF: B 1s was, in one shift, 0.33 eV (7%) too large; O 1s was, on average over 15 shifts, 0.02 eV (1%) off; Mo 3d was, in one shift, 0.33 eV (7%) too large. The oxide's binding energies include this model's interface dipole, and are probably too high: against 18 measurements, such stacks' barriers for electrons in our DFT code's HSE06 were 0.8 eV off on average (25%) with oxidised interfaces and 1.3 eV (42%) with stoichiometric ones, mostly too low. In r²SCAN, in two stacks on Ru, a 4 × 4 mesh of k-points lowered the metal's line by 0.12 to 0.13 eV, which can be most of a metal atom's shift, and six of the oxide's by up to 0.06 eV (6% of a shift of 1 eV). In four stacks, twice the area moved eight of the oxide's lines by −0.07 to +0.12 eV. It raised most those whose hole draws part of an electron into the oxide, as happens where the barrier is low. ", "notes": ["With the defect, 5 bonds beyond the defect's own atoms have formed or broken, so the changes include a rearrangement of the stack."], "conventions": "A shift is positive where the binding energy is higher, and counts from a layer's mean line in the clean stack: O 1s from that of the amorphous SiO₂ and Mo 3d from that of the electrode. A mean line is that of the layer's regular inner atoms, with their mean initial state and the mean screening of up to three of them. In the oxide they are those 3 to 5.5 Å from the metal, which screens them more than it would a thick film, and so unevenly that this zero is uncertain by a few tenths of an eV. A shift's initial-state part is that of the core's Kohn–Sham level in the ground state, and its final-state part is the rest, which comes from how the hole is screened. Each binding energy is calculated as a difference from the same line in a gas, and put on an absolute scale by the measured B 1s at 202.85 eV in BF₃ (as given in Beach, Lawrence Berkeley Laboratory report LBL-19459, 1985), O 1s at 539.9 eV in H₂O (as given in Huang, J. Chem. Theory Comput., 20, 7990, 2024) and Mo 3d₅/₂ at 233.9 eV in Mo(C₅H₅)₂H₂ (as given in Wiebelhaus, Inorg. Chem.). A shift uses no measured value. Bader charges are our DFT code's, in r²SCAN, without the hole. Atoms keep their numbers in the clean stack. A depth counts from the plane that divides two layers, which an interface's own atoms can lie on either side of. Added atoms follow the last. A change is an atom's binding energy with the defect, less its own in the clean stack. Places in Å count from the defect's centre, with z across the layers.", "mean_lines_of_the_clean_stack": [{"line": "Mo 3d", "layer": "electrode", "inner_atoms": 16, "of_which_a_hole_counts_in_the_mean": 1, "shift_eV": "the zero", "Mo 3d₅/₂ binding energy from the Fermi level, eV": {"r²SCAN": 228.07, "LAK": 228.12, "PBEsol": 228.13}, "standard_deviation_of_their_initial_state_shifts_in_PBEsol_eV": 0.02}, {"line": "O 1s", "layer": "amorphous SiO₂", "inner_atoms": 30, "of_which_a_hole_counts_in_the_mean": 3, "shift_eV": "the zero", "O 1s binding energy from the Fermi level, eV": {"r²SCAN": 532.41, "LAK": 532.46, "PBEsol": 532.4}, "standard_deviation_of_their_initial_state_shifts_in_PBEsol_eV": 0.21, "part of the line that is screening by the other layers, in the continuum model, eV": -0.65}], "the_same_atoms_in_the_clean_stack": [{"atom": "O182", "place": "2.0 Å into the amorphous SiO₂ from the electrode's outer plane at interface 1", "bonds_angstrom": {"Si85": 1.603, "Mo71": 1.951}, "bond_angles_degrees": [151], "bader_charge": -1.46, "O 1s shift, eV": {"r²SCAN": -1.95, "LAK": -2.01, "PBEsol": -1.81}, "parts_of_PBEsol's_shift_eV": {"initial_state": -0.3, "final_state": -1.51}, "O 1s binding energy from the Fermi level, eV": {"r²SCAN": 530.46, "LAK": 530.44, "PBEsol": 530.6}, "its_gain_of_electrons_with_the_hole_in_r²SCAN": -0.04}, {"atom": "Mo71", "place": "in the electrode's outer plane at interface 1", "bonds_angstrom": {"O182": 1.951, "Mo65": 2.62, "Mo75": 2.686, "Mo80": 2.747, "Mo51": 2.786, "Mo54": 2.801, "Mo70": 2.811, "Mo68": 3.069, "Mo49": 3.113, "Mo67": 3.146, "Mo58": 3.246}, "bader_charge": 0.43, "Mo 3d shift, eV": {"r²SCAN": 0.21, "LAK": 0.2, "PBEsol": 0.19}, "parts_of_PBEsol's_shift_eV": {"initial_state": 0.3, "final_state": -0.11}, "Mo 3d₅/₂ binding energy from the Fermi level, eV": {"r²SCAN": 228.28, "LAK": 228.32, "PBEsol": 228.32}}], "with_the_defect": [{"place": "1.7 Å into the amorphous SiO₂ from the electrode's outer plane at interface 1", "new_bonds_angstrom": {"Mo7–O154": 2.28, "Mo11–O122": 2.55, "Mo65–B211": 2.67, "Mo68–B211": 2.27, "Mo71–B211": 2.44, "Mo76–O193": 2.4, "O182–B211": 1.39, "O183–B211": 1.4}, "broken_bonds_angstrom": {"Mo69–O183": 3.64, "Mo78–O165": 2.79}, "atoms_with_a_hole": [{"atom": "B211", "which": "added", "place": "1.7 Å into the amorphous SiO₂ from the electrode's outer plane at interface 1", "bonds_angstrom": {"O182": 1.393, "O183": 1.398, "Mo68": 2.266, "Mo71": 2.44, "Mo65": 2.666}, "bader_charge": 1.21, "B 1s binding energy from the Fermi level, eV": {"r²SCAN": 190.66, "LAK": 190.65, "PBEsol": 191.07}, "its_gain_of_electrons_with_the_hole_in_r²SCAN": 0.25}, {"atom": "O182", "which": "bonded to the added B", "place": "2.3 Å into the amorphous SiO₂ from the electrode's outer plane at interface 1", "bonds_angstrom": {"B211": 1.393, "Si85": 1.642, "Mo71": 2.376}, "bond_angles_degrees": [76, 140, 142], "bader_charge": -1.68, "O 1s shift, eV": {"r²SCAN": 0.07, "LAK": 0.02, "PBEsol": 0.11}, "parts_of_PBEsol's_shift_eV": {"initial_state": 0.97, "final_state": -0.86}, "O 1s binding energy from the Fermi level, eV": {"r²SCAN": 532.47, "LAK": 532.48, "PBEsol": 532.51}, "its_gain_of_electrons_with_the_hole_in_r²SCAN": -0.03, "change_eV": {"r²SCAN": 2.02, "LAK": 2.03, "PBEsol": 1.92}, "parts_of_PBEsol's_change_eV": {"initial_state": 1.27, "final_state": 0.65}}, {"atom": "Mo71", "which": "bonded to the added B", "place": "in the electrode's outer plane at interface 1", "bonds_angstrom": {"O182": 2.376, "B211": 2.44, "Mo65": 2.613, "Mo51": 2.677, "Mo54": 2.693, "Mo80": 2.725, "Mo75": 2.736, "Mo70": 2.789, "Mo49": 3.055, "Mo67": 3.122, "Mo58": 3.194}, "bader_charge": 0.24, "Mo 3d shift, eV": {"r²SCAN": -0.09, "LAK": -0.1, "PBEsol": -0.09}, "parts_of_PBEsol's_shift_eV": {"initial_state": 0.04, "final_state": -0.13}, "Mo 3d₅/₂ binding energy from the Fermi level, eV": {"r²SCAN": 227.98, "LAK": 228.02, "PBEsol": 228.04}, "change_eV": {"r²SCAN": -0.3, "LAK": -0.3, "PBEsol": -0.28}, "parts_of_PBEsol's_change_eV": {"initial_state": -0.25, "final_state": -0.03}}], "near_atoms_angstrom": {"B211": [0.0, 0.0, 0.0], "O182": [1.06, 0.66, 0.62], "O183": [-0.88, -0.8, 0.73], "Mo68": [-0.85, -1.11, -1.78], "Mo71": [1.45, 0.97, -1.71], "Mo65": [-1.07, 1.67, -1.78], "Si161": [-1.36, -2.41, 0.47], "Si85": [1.82, 0.73, 2.07], "Mo75": [1.82, -1.74, -1.76], "O118": [0.68, 0.97, 3.18], "O158": [2.72, -0.64, 2.22], "O190": [-0.54, -3.19, 1.68], "O201": [-1.71, 2.13, 2.47], "O207": [3.45, -1.36, -0.22], "Mo51": [0.35, -0.09, -3.91], "Mo69": [-3.5, -0.4, -1.77], "O173": [2.78, 2.02, 2.0]}, "PBEsol's initial-state changes of the near atoms' lines, with no hole, eV": {"O182 1s": 1.27, "O183 1s": 0.5, "Mo68 3d": -0.1, "Mo71 3d": -0.25, "Mo65 3d": -0.04, "Si161 2p": 0.28, "Si85 2p": 0.67, "Mo75 3d": 0.07, "O118 1s": 0.46, "O158 1s": 0.41, "O190 1s": -0.15, "O201 1s": 0.2, "O207 1s": 0.07, "Mo51 3d": 0.08, "Mo69 3d": -0.27, "O173 1s": 0.32}}], "agreement_of_the_functionals_on_the_changes": {"margin": 0.1, "all methods": {"on_each_atom's_sign": {"agree": 2, "disagree": 0}, "on_each_pair's_order": {"agree": 1, "disagree": 0}}, "LAK against r²SCAN": {"on_each_atom's_sign": {"agree": 2, "disagree": 0}, "on_each_pair's_order": {"agree": 1, "disagree": 0}, "mean_difference": 0.005, "mean_absolute_difference_as_percent_of_the_mean_size": 0.4, "mean_absolute_difference_in_changes_between_atoms_as_percent_of_their_mean_size": 0.4}, "PBEsol against r²SCAN": {"on_each_atom's_sign": {"agree": 2, "disagree": 0}, "on_each_pair's_order": {"agree": 1, "disagree": 0}, "mean_difference": -0.04, "mean_absolute_difference_as_percent_of_the_mean_size": 5.2, "mean_absolute_difference_in_changes_between_atoms_as_percent_of_their_mean_size": 5.2}}, "median minutes for one hole on 32 CPUs, with each functional starting from the last one's orbitals": {"PBEsol": 8.2, "r²SCAN": 5.0, "LAK": 4.2}, "run_times": ["single points of the ground state in VASP, in PBEsol, then r²SCAN, then LAK, 2 runs (210 to 211 atoms): 942 to 1,301 s each on 32 vCPUs (AMD EPYC, Intel Xeon).", "single points with a core hole in VASP, in PBEsol, then r²SCAN, then LAK, 9 runs (210 to 211 atoms): 881 to 1,585 s each on 32 vCPUs (AMD EPYC, Intel Xeon)."]}